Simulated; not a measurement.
{"formula": "Sr2InN", "space_group": "Cmcm", "property": "optical response and colour of a metal", "method": {"name": "r²SCAN+rVV10", "program": "dft", "known_error": "In our tests on 21 metals, its reflectance near 633 nm missed the measured one by 4 percentage points in the median, but by 19 to 28 in copper, TiN and AuAl₂, and in an earlier test by 38 in VN."}, "notes": ["The spectrum is that of independent particles, without local fields or spin–orbit coupling. The free electrons' damping isn't calculated, but taken as 0.1 eV. The transitions between bands are smeared by 0.1 eV, and their lifetimes, which would smooth peaks and dips, are left out.", "A reflectance is a flat surface's at normal incidence, and the colour is that of its mirror reflection in daylight. They and ε are means over polarisations. The film is free-standing and has that mean ε, and the sunlight is AM1.5G. The sphere is far smaller than the wavelength, and a value for a range is a mean over photon energy. The dip is the lowest clear local minimum from 390 to 750 nm, and its place is only rough.", "The lowest plasmon is taken as the first energy at which ε₁ rises through zero with an ε₂ under 2, or under 5 if that zero is sharp. The strongest peak of energy loss can lie far higher."], "structure": {"cell": {"a": 3.689, "b": 21.154, "c": 5.256}, "sites": [["Sr", "4c", 0, 0.1166, 0.25], ["Sr", "4c", 0, 0.283, 0.25], ["In", "4c", 0, 0.4645, 0.25], ["N", "4c", 0, 0.6981, 0.25]], "relaxed_in": "r²SCAN+rVV10", "starting_structure": "a calculated one, made by putting other elements into a structure from the Materials Project or the Crystallography Open Database and relaxing it with the learned potential PET-OMat"}, "values": {"unscreened_plasma_energy_of_free_electrons_eV": 2.53, "least_unscreened_plasma_energy_over_polarisations_eV": 0.8, "polarisation_of_plasmon_and_onset": "along a", "lowest_plasmon_eV": 7.48, "interband_onset_eV": null, "reflectance_percent": {"450 nm": 44, "550 nm": 36, "633 nm": 42, "650 nm": 43}, "permittivity_at_633_nm": {"ε1": 2.9, "ε2": 11}, "dip_in_reflectance": {"wavelength_nm": 570, "reflectance_percent": 35}, "interband_ε2": {"0.5 eV": 52, "0.75 eV": 17, "1 eV": 7.7, "1.25 eV": 6.5, "1.5 eV": 6.3, "2 eV": 10, "3 eV": 8.7, "5 eV": 3.3}, "colour_CIELAB": {"L*": 68, "a*": 5, "b*": -7, "C*": 8}, "sunlight_absorbed_by_an_opaque_piece_percent": 55, "daylight_through_a_10_nm_film_percent": 41, "width_of_hyperbolic_range_eV": 0.98, "absorption_of_a_small_sphere_in_water_um2_per_um3": {"400 to 700 nm": 22, "700 to 1350 nm": 7.8}, "mean_interband_ε2_from_800_to_2500_nm": 14}, "ground_state": {"method": "r²SCAN+rVV10", "program": "dft", "energy_above_hull_meV_per_atom": 20, "magnetic_order": "none"}, "notes_on_the_results": {"notes": ["The free electrons' plasma energy is 2.53 eV (3.6 along a, 0.8 along b and 2.4 along c). The plasmon is given for light polarised along a, where the crystal conducts best. That polarisation's ε₁ first rises through zero at 0.34 eV, but with an ε₂ of 65 that is too damped to count as a plasmon. The lowest zero that is sharp, or has little loss, is the plasmon at 7.48 eV. By axis, the lowest plasmons are: 7.48 eV (a zero at 0.34 eV is too damped) along a, 6.73 eV (a zero at 0.17 eV is too damped) along b and 5.99 eV (a zero at 0.34 eV is too damped) along c.", "Up to 8 eV, the mean ε₂ of the transitions between bands has local peaks of 51 at 0.5 eV, 12 at 1.9 eV, 12 at 2.7 eV and 7.8 at 3.9 eV. For light polarised along a, the ε₂ of the transitions between bands is already over 1 at 0.3 eV, the lowest energy that is looked at, so no onset is given. A clear window, in which it stays under 1 just above the plasmon, is looked for only where the plasmon lies under 5 eV.", "At 633 nm, by axis, ε is −1.3 + 4.1i along a, 9.4 + 7.1i along b and 0.69 + 23i along c. Depending on the polarisation, it reflects 37% along a, 32% along b and 56% along c, a contrast of 23 points by the unrounded values.", "Between 0.5 and 5 eV, a small sphere of it in water absorbs with its most prominent peak at 4.92 eV, where its cross-section for each volume is 106 μm² per μm³ and ε is −2.5 + 3.9i for the polarisation that absorbs most. The sphere's plasmon needs ε₁ near −3.5 and a small ε₂.", "From 0.68 eV to 1.66 eV the crystal is hyperbolic: ε₁ is negative for one polarisation and positive for another, and in both larger in size than ε₂. The loss matters least at 1.34 eV, where ε is −11 + 5.7i along a, 9.8 + 8.1i along b and 11 + 5.3i along c. Its lower end is set by the negative ε₁, and just beyond it ε is −62 + 64i along a. Its upper end is set by the negative ε₁, and just beyond it ε is −4.8 + 4.8i along a."]}, "run_times": {"this_property": ["r²SCAN+rVV10 single point with independent-particle optics (8 atoms, 336 k-points, 168-point k-mesh for the optics, 117 bands, k·p interpolation between the k-points): 75 s on 4 vCPUs (AMD EPYC)."]}}